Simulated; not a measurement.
{"formula": "MnS", "space_group": "F-43m", "property": "relaxed structure and ground state", "method": {"name": "SCAN", "program": "VASP 6.6.1", "in_general": "The crystal is relaxed with density functional theory in VASP, a plane-wave PAW code, using SCAN, a meta-GGA functional, with spin. DFT starts from a learned potential's guess (PET-MAD or PET-OMat) where that lies near the starting structure, and from the starting structure too where the guess goes far. A few collinear magnetic orders are tried wherever a moment survives, and the relaxation keeps the starting symmetry unless such an order lowers it. All this is at 0 K, for perfectly ordered crystals, without zero-point energy, spin–orbit coupling, a Hubbard U or long-range dispersion forces. VASP gives the energies, forces and stresses, and our own optimiser moves the atoms and the cell, with the stress corrected for the finite cutoff."}, "structure": {"cell": {"a": 5.522}, "sites": [["Mn", "4a", 0, 0, 0], ["S", "4c", 0.25, 0.25, 0.25]], "relaxed_in": "SCAN", "starting_structure": "a measured one from the Crystallography Open Database", "before_relaxation": {"space_group": "F-43m", "cell": {"a": 5.6}, "sites": [["Mn", "4a", 0, 0, 0], ["S", "4c", 0.25, 0.25, 0.25]]}}, "values": {"volume_Å3_per_atom": 21.05, "density_g_per_cm3": 3.43, "formation_energy_eV_per_atom": -1.05, "band_gap_eV": 2.06, "least_direct_gap_eV": 2.15, "magnetic_order": "antiferromagnetic", "net_spin_moment_μB_per_formula_unit": 0.0, "largest_atomic_spin_moment_μB": 4.11}, "measured": ["Measured at an unlisted temperature: a = 5.600 Å (Wyckoff, Crystal Structures, volume 1, 1963; COD 9008854). The relaxed volume is 4.1% smaller."], "notes_on_the_results": {"notes": ["Relaxed MnS: space group F-43m, 2 atoms in the primitive cell, 21.05 Å³ per atom, 3.43 g/cm³", "Neighbours: Mn has 4 S at 2.39 Å [MnS₄ tetrahedron]. S has 4 Mn at 2.39 Å. The shortest Mn–Mn distance is 3.90 Å.", "Formation energy: −1.050 eV per atom, from antiferromagnetic δ-Mn (space group Im-3m, not its usual form) and orthorhombic S₈ (space group Fddd).", "Magnetism: antiferromagnetic, with no net moment. Spins are opposed in 2/3 of the Mn–Mn pairs at 3.90 Å and in 1/3 at 5.52 Å. The moments within atomic spheres, whose radii are about 0.4 of each atom's shortest bond and so grow with it, are Mn ±4.11 μB.", "This is the lowest state found from four collinear starts. On the structure relaxed from parallel spins, rougher runs with fewer k-points give the states these energies in meV per Mn, by the share of Mn–Mn pairs that are opposed: this order (2/3 at 3.98 Å and 1/3 at 5.63 Å), −172; 2/3 at 3.98 Å and none at 5.63 Å, −169; half at 3.98 Å and all at 5.63 Å, −130; parallel, 0. With each relaxed and with the full k-points, this state lies 198 meV per Mn below parallel spins.", "This order strains the crystal by up to 0.7%, which is averaged out in the structure above.", "Band gap (SCAN): 2.06 eV, indirect. The least direct gap is 2.15 eV. That is in the zone of the magnetic cell, which is 4 times as large as the crystal's primitive cell and folds its bands."]}, "run_times": {"this_calculation": ["VASP, SCAN single point, 11 runs (spin-polarised): from 59 s (2 atoms, 5×5×5 k-mesh, light settings) to 7.4 min (8 atoms, 64 k-points, light settings) on 4 vCPUs, summing to 36 min.", "VASP, SCAN single point (8 atoms, 128 k-points, spin-polarised): 3.7 min on 16 vCPUs (AMD EPYC).", "The learned potential PET-OMat, finite-difference Hessian to precondition DFT's relaxation, 3 runs: from 9 s (8 atoms) to 10 s (2 atoms) on 4 vCPUs (AMD EPYC), summing to 28 s.", "VASP, SCAN relaxation (2 atoms, 6×6×6 k-mesh, spin-polarised, 3 steps): 5.0 min on 4 vCPUs (Intel Xeon).", "VASP, SCAN relaxation, 2 runs (spin-polarised, 4 steps): 5.0 min (4 atoms, 64 k-points) and 9.8 min (8 atoms, 32 k-points) on 16 vCPUs (Intel Xeon).", "VASP, SCAN single point with band energies (8 atoms, 128 k-points, bands at 73 k-points, spin-polarised): 11 min on 16 vCPUs (AMD EPYC).", "Together these used 11 vCPU-hours."]}}